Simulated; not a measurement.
{"formula": "C11H14N4", "space_group": "P-1", "property": "relaxed structure and formation energy", "method": {"name": "r²SCAN+rVV10", "program": "dft", "known_error": "On molecular and organic crystals with hydrogen in our tests, none with a Hubbard U, it put 14 formation energies 0.1 eV per atom below their measured enthalpies, and made volumes 5% too small, on average. Its competing phases and elements may have used any of our builds. Put on one zero, their energies agreed within 0.13 meV per atom in nine of ten, but about one magnetic run in fifty ended in another state."}, "notes": ["The hull is built from a list of measured and predicted phases of these elements, in the same method. Most of those were relaxed by a learned potential and then loosely by DFT, which in a few left the potential's cell as it was.", "The formation energy leaves out zero-point energy, which matters with so much hydrogen, and in our tests those of compounds rich in N–H bonds lay 0.06 to 0.19 eV per atom below their measured enthalpies.", "The cohesive energy is relative to free atoms, and not to free molecules.", "An organic compound can lie far above the hull and still keep, since its bonds change only over high barriers.", "The groups are judged by their atoms' distances, and leave out bonds to metals.", "A label such as C1 counts that element's sites, in the structure's order.", "The formation energy is relative to graphite, H₂ molecules and N₂ molecules.", "Our list of phases has no other structure of this formula, so none was compared.", "In a crystal of molecules, the gap in r²SCAN+rVV10 was typically 35 to 45% narrower than by G₀W₀ in our tests."], "values": {"formation_energy_eV_per_atom": -0.054, "energy_above_hull_meV_per_atom": 170, "cohesive_energy_eV_per_atom": 4.77, "band_gap_eV": 3.55, "gap_is_direct": false, "least_direct_gap_eV": 3.57, "density_g_per_cm3": 1.37, "volume_Å3_per_atom": 8.45, "magnetic_order": "none", "covalent_groups_of_non_metals_per_formula_unit": {"C11H14N4": 1}, "dimensions_of_bonding": 0, "is_polar": false, "nearest_neighbours_Å": {"H–N": 1.02, "C–H": 1.08, "C–N": 1.33, "N–N": 1.35}, "neighbours": {"C1": "2 H at 1.09 Å (109° apart) and 2 N at 1.42 and 1.46 Å (N–C–N 113°)", "C2 and C3": "1 N at 1.33 to 1.36 Å and 2 C at 1.38 to 1.49 Å", "C4 and C6": "3 H at 1.09 Å and 1 C at 1.48 to 1.49 Å", "C5": "2 N at 1.34 and 1.36 Å and 1 C at 1.41 Å", "C7, C8, C10 and C11": "1 H at 1.08 Å and 2 C at 1.38 to 1.41 Å (C–C–C 106 to 120°)", "C9": "1 H at 1.09 Å, 1 N at 1.34 Å and 1 C at 1.38 Å (N–C–C 124°)", "H1, H3, H4, H5, H6, H7, H8, H9, H10, H11, H12, H13 and H14": "1 C at 1.08 to 1.09 Å", "H2": "1 N at 1.02 Å, facing 1 N at 1.96 Å (N–H···N 167°)", "N1": "1 H at 1.02 Å and 2 C at 1.36 and 1.42 Å (C–N–C 123°)", "N2": "1 C at 1.33 Å and 1 N at 1.35 Å (C–N–N 106°)", "N3": "1 N at 1.35 Å and 2 C at 1.36 and 1.46 Å", "N4": "2 C at 1.34 Å (118° apart)"}, "lowest_mixture_of_other_formulas": [{"formula": "NH3", "space_group": "P2_13", "share_of_atoms": 0.552, "formation_energy_eV_per_atom": -0.365, "structure_is_from": "the Materials Project"}, {"formula": "C", "share_of_atoms": 0.362}, {"formula": "CH4", "space_group": "I-43m", "share_of_atoms": 0.086, "formation_energy_eV_per_atom": -0.258, "structure_is_from": "the Materials Project"}], "energy_above_that_mixture_meV_per_atom": 170}, "structure": {"cell": {"a": 8.276, "b": 8.406, "c": 8.938, "alpha": 71.22, "beta": 89.4, "gamma": 58.14}, "sites": [["C", "2i", -0.0108, 0.1915, 0.1619], ["C", "2i", 0.198, 0.6745, 0.3862], ["C", "2i", 0.207, 0.9158, 0.4307], ["C", "2i", 0.2196, 0.483, 0.3994], ["C", "2i", 0.2082, 0.2339, 0.9913], ["C", "2i", 0.243, 0.0427, 0.4893], ["C", "2i", 0.2733, 0.7137, 0.5003], ["C", "2i", 0.2855, 0.2216, 0.8508], ["C", "2i", 0.4156, 0.3051, 0.0737], ["C", "2i", 0.4345, 0.2498, 0.8276], ["C", "2i", 0.4979, 0.7055, 0.0591], ["H", "2i", -0.0045, 0.2893, 0.2139], ["H", "2i", 0.017, 0.1684, 0.9335], ["H", "2i", 0.1085, 0.1652, 0.5044], ["H", "2i", 0.1609, 0.763, 0.8636], ["H", "2i", 0.1519, 0.4395, 0.4958], ["H", "2i", 0.1544, 0.4961, 0.287], ["H", "2i", 0.2299, 0.1847, 0.767], ["H", "2i", 0.3045, 0.1106, 0.4029], ["H", "2i", 0.3428, 0.9519, 0.6056], ["H", "2i", 0.3725, 0.3589, 0.4306], ["H", "2i", 0.3635, 0.609, 0.6178], ["H", "2i", 0.3801, 0.6837, 0.0738], ["H", "2i", 0.4629, 0.34, 0.1649], ["H", "2i", 0.5, 0.2366, 0.7228], ["N", "2i", 0.0606, 0.2058, 0.0158], ["N", "2i", 0.0909, 0.8419, 0.2552], ["N", "2i", 0.0977, 0.9868, 0.2844], ["N", "2i", 0.2736, 0.2739, 0.1015]], "relaxed_in": "r²SCAN+rVV10", "before_relaxation": {"source": "a measured one from the Crystallography Open Database", "space_group": "P-1", "cell": {"a": 8.43, "b": 8.572, "c": 9.18, "alpha": 70.28, "beta": 89.51, "gamma": 61.06}, "sites": [["C", "2i", 0.0011, 0.1849, 0.16], ["C", "2i", 0.1898, 0.6889, 0.3774], ["C", "2i", 0.205, 0.9201, 0.4225], ["C", "2i", 0.2099, 0.5018, 0.3888], ["C", "2i", 0.2163, 0.2295, 0.992], ["C", "2i", 0.2413, 0.0422, 0.4835], ["C", "2i", 0.264, 0.7267, 0.4881], ["C", "2i", 0.2913, 0.2189, 0.8559], ["C", "2i", 0.4238, 0.2973, 0.0705], ["C", "2i", 0.4366, 0.2479, 0.8328], ["C", "2i", 0.4948, 0.7103, 0.0581], ["H", "2i", 0.01, 0.2711, 0.2016], ["H", "2i", 0.03, 0.172, 0.9467], ["H", "2i", 0.1279, 0.1363, 0.5002], ["H", "2i", 0.1283, 0.7743, 0.8618], ["H", "2i", 0.1462, 0.4649, 0.4682], ["H", "2i", 0.1581, 0.5163, 0.2891], ["H", "2i", 0.2427, 0.1925, 0.7829], ["H", "2i", 0.2914, 0.1065, 0.4084], ["H", "2i", 0.3279, 0.9626, 0.5814], ["H", "2i", 0.3383, 0.4042, 0.4164], ["H", "2i", 0.3382, 0.6389, 0.5861], ["H", "2i", 0.397, 0.6882, 0.0719], ["H", "2i", 0.4695, 0.3258, 0.1437], ["H", "2i", 0.4893, 0.2396, 0.7442], ["N", "2i", 0.0694, 0.2025, 0.0161], ["N", "2i", 0.0893, 0.8485, 0.2505], ["N", "2i", 0.1002, 0.989, 0.2798], ["N", "2i", 0.2826, 0.2667, 0.0991]]}}, "measured": ["Measured at 300 K: a = 8.430 Å, b = 8.572 Å, c = 9.180 Å, α = 70.28°, β = 89.51° and γ = 61.06° (Benchat et al., Acta Crystallographica E, 2007; COD 2216467). The relaxed volume is 8.7% smaller. In the measured cell, the relaxed fractional coordinates put every atom but H within 0.14 Å of its measured place, and every H within 0.33 Å. A measured place of H is often rough, above all where it was found with X-rays, which hardly see H and put it too near the atom that it is bonded to."], "notes_on_the_results": {"notes": ["DFT reaches this structure both by itself and after a learned potential has taken the relaxation's first steps. No distortion of lower symmetry was looked for, except any that an order of spins or orbitals brings, so the crystal may be unstable against one.", "Its volume ends 9% smaller than in the measured structure from which it began. The calculation leaves out thermal and zero-point expansion.", "The strongest bonds, judged by their lengths, form separate C₁₁H₁₄N₄ groups, and the shortest contact between those is H–N at 1.96 Å. Between atoms other than H it is N–N at 2.97 Å.", "No moments survive from a start with parallel spins.", "The band gap is indirect, from the zone-boundary point k = (0.5, 0.5, 0.5) to the zone-boundary point k = (0.5, 0, −0.5). The least direct gap lies at the zone-boundary point k = (0.5, 0.5, 0.5). Here k is in the reciprocal axes of the conventional cell."]}, "run_times": {"relaxation_and_ground_state": ["The learned potential PET-MAD, first guess at the structure, which DFT may not use (58 atoms): 32 s on 4 vCPUs (Intel Xeon).", "r²SCAN+rVV10 single point, 2 runs (58 atoms, 3×3×3 k-mesh, spin-polarised): 12 to 13 s each on 16 vCPUs (AMD EPYC).", "r²SCAN+rVV10 relaxation, 5 runs (58 atoms): from 9 s (3×3×3 k-mesh, 2 steps) to 37 s (3×3×3 k-mesh, 15 steps) on 16 vCPUs (AMD EPYC), summing to 1.8 min.", "r²SCAN+rVV10 single point with band energies, 2 runs (58 atoms, 3×3×3 k-mesh): 16 s (bands at 45 k-points) and 28 s (bands at 107 k-points) on 16 vCPUs (AMD EPYC).", "Together these used 50 vCPU-minutes."]}}